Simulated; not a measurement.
{"formula": "K3Cu2FeCl9", "space_group": "C2/m", "property": "relaxed structure and formation energy", "method": {"name": "r²SCAN+U (U = 3 eV on Cu and 2.5 eV on Fe)", "program": "dft", "known_error": "On oxides, oxysalts and halides of mono- and divalent Cu in our tests, each left out of the fit of its elements' energies, it missed measured formation enthalpies by 0.02 eV per atom on average. Its competing phases and elements may have used any of our builds. Put on one zero, their energies agreed within 0.13 meV per atom in nine of ten, but about one magnetic run in fifty ended in another state."}, "notes": ["A learned potential took the relaxation's first steps, and DFT finished it. No distortion of lower symmetry was looked for, except any that an order of spins or orbitals brings, so the crystal may be unstable against one.", "The hull is built from a list of measured and predicted phases of these elements, in the same method. Most of those were relaxed by a learned potential and then loosely by DFT, which in a few left the potential's cell as it was.", "The energies of the metals with a U, and of O₂, F₂ and Cl₂, each have a shift that is fitted to measured formation enthalpies.", "A label such as K1 counts that element's sites, in the structure's order.", "The formation energy is relative to bcc K, Cu's fitted energy, Fe's fitted energy and Cl₂'s fitted energy.", "Our list of phases has no other structure of this formula, so none was compared.", "r²SCAN+U can choose the wrong magnetic order, or give one to a crystal that really has none."], "caution": "Some of these results are doubtful; see the notes after them.", "structure": {"cell": {"a": 12.375, "b": 6.732, "c": 8.507, "beta": 94.28}, "sites": [["K", "2a", 0, 0, 0], ["K", "4i", 0.3333, 0, 0.6792], ["Cu", "4i", 0.3406, 0, 0.1505], ["Fe", "2c", 0, 0, 0.5], ["Cl", "2b", 0, 0.5, 0], ["Cl", "4e", 0.25, 0.25, 0], ["Cl", "4i", 0.1396, 0, 0.3273], ["Cl", "8j", 0.0982, 0.2533, 0.6542]], "relaxed_in": "r²SCAN+U (U = 3 eV on Cu and 2.5 eV on Fe)", "before_relaxation": {"source": "a calculated one from the Alexandria database", "space_group": "P-3m1", "cell": {"a": 6.93, "c": 8.49}, "sites": [["K", "1a", 0, 0, 0], ["K", "2d", "1/3", "2/3", 0.324], ["Cu", "2d", "1/3", "2/3", 0.8426], ["Fe", "1b", 0, 0, 0.5], ["Cl", "3e", 0.5, 0, 0], ["Cl", "6i", 0.1645, 0.8355, 0.6633]]}}, "values": {"formation_energy_eV_per_atom": -1.422, "energy_above_hull_meV_per_atom": 37, "band_gap_eV": 0.0, "states_at_fermi_level_per_eV_per_atom": 0.09, "unenhanced_sommerfeld_coefficient_mJ_per_K2_per_mol_of_atoms": 0.21, "density_g_per_cm3": 2.91, "volume_Å3_per_atom": 23.56, "magnetic_order": "antiferromagnetic", "kind_of_order_is_decided_in_this_method": false, "net_moment_μB_per_formula_unit": 0.0, "dimensions_of_bonding": 3, "is_polar": false, "nearest_neighbours_Å": {"Cu–Cl": 2.35, "Fe–Cl": 2.35, "K–Cl": 3.17}, "neighbours": {"K1 and K2": "12 Cl at 3.17 to 3.69 Å [KCl₁₂ cuboctahedron]", "Cu": "6 Cl (2 at 2.35, 3 at 2.43 and 1 at 3.00 Å) [CuCl₆ octahedron, uneven bonds, angles 83 to 98°]", "Fe": "6 Cl (2 at 2.35 and 4 at 2.42 Å) [FeCl₆ octahedron]", "Cl1 and Cl2": "2 Cu at 2.35 to 2.43 Å (180° apart) and 4 K at 3.30 to 3.52 Å", "Cl3": "1 Fe at 2.35 Å, 1 Cu at 3.00 Å and 4 K (1 at 3.17, 2 at 3.38 and 1 at 3.69 Å)", "Cl4": "1 Fe at 2.42 Å, 1 Cu at 2.43 Å (Fe–Cl–Cu 166°) and 4 K at 3.37 to 3.69 Å"}, "lowest_mixture_of_other_formulas": [{"formula": "KCuCl3", "space_group": "P2_1/c", "share_of_atoms": 0.667, "formation_energy_eV_per_atom": -1.361, "structure_is_from": "the Materials Project"}, {"formula": "KFeCl3", "space_group": "Pnma", "share_of_atoms": 0.333, "formation_energy_eV_per_atom": -1.655, "structure_is_from": "the Materials Project"}], "energy_above_that_mixture_meV_per_atom": 37}, "notes_on_the_results": {"notes": ["The states at the Fermi level are averaged over about 0.1 eV. Its bands overlap so little that this average may be what gives it most of them, so they and the Sommerfeld coefficient are only rough.", "The crystal's relaxation began in space group P-3m1 with 15 atoms in the primitive cell, and didn't keep that symmetry.", "Through its 6 Cl, Cu shares corners with 3 Cu (Cu–Cl–Cu 180°) and 3 Fe. Through its 6 Cl, Fe shares corners with 6 Cu. That count leaves out K.", "The magnetic order is undecided, since the states that were compared may fill their orbitals differently.", "Occupations of the d shells' natural orbitals, out of 1 for each spin, with U = 3 eV on Cu and 2.5 eV on Fe: Cu, majority 1.00 × 3, 0.99, 0.98 and minority 1.00 × 3, 0.98, 0.73; Fe, majority 1.00 × 3, 0.99 × 2 and minority 0.37, 0.35, 0.08 × 3.", "The electrons with a U may settle in several states, and this is the lowest that a search found in this cell.", "It has no gap, as the valence and conduction bands overlap, by at least 0.03 eV.", "The crystal comes out as a metal with its U, which suits insulators: a U favours moments, and an order of charges or orbitals that would open a gap can be missed."]}, "run_times": {"relaxation_and_ground_state": ["The learned potential PET-OMat, first guess at the structure, which DFT may not use (15 atoms): 6 s on 4 vCPUs (AMD EPYC).", "r²SCAN+U single point, 18 runs (15 atoms): from 8 s to 37 s (both of those: 36 k-points, spin-polarised) on 4 vCPUs (AMD EPYC), summing to 5.2 min.", "r²SCAN+U single point, 38 runs (spin-polarised): from 5 s (15 atoms, 144 k-points, light settings) to 42 s (30 atoms, 144 k-points) on 16 vCPUs (AMD EPYC), summing to 8.4 min.", "r²SCAN+U search for the lowest filling of the orbitals, 3 runs (9 k-points, spin-polarised, light settings): from 18 s (30 atoms) to 46 s (15 atoms) on 4 vCPUs (AMD EPYC), summing to 97 s.", "r²SCAN+U relaxation, 4 runs (spin-polarised): from 12 s (15 atoms, 144 k-points, 5 steps) to 42 s (30 atoms, 72 k-points, 8 steps) on 16 vCPUs (AMD EPYC), summing to 1.9 min.", "r²SCAN+U single point (30 atoms, 72 k-points, spin-polarised, light settings): 49 s on 16 vCPUs (AMD EPYC).", "r²SCAN+U single point with band energies, 2 runs (30 atoms, 144 k-points, spin-polarised): 46 s (bands at 44 k-points) and 69 s (bands at 116 k-points) on 16 vCPUs (AMD EPYC).", "Together these used 3.9 vCPU-hours."]}}